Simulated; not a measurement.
{"formula": "Sr(XeF2)3(PF6)2", "space_group": "C2/m", "property": "orbital make-up of the electronic states", "method": {"name": "r²SCAN+rVV10, with Löwdin's projections of the states", "program": "our DFT code", "known_error": "In our tests on 61 crystals, our DFT code and VASP agreed within 0.05 eV on a centre and 1 point on a share nine times in ten, but another choice of orbitals often changes a share by 10 to 60% of itself, and typically moves a centre by 0.1 eV, or by 0.3 for an early metal's d and 0.7 for a metal's p."}, "notes": ["Our DFT code projects the states on free atoms' orbitals, made orthogonal by Löwdin's method, and our own script averages over energy, so counts and shares are approximate.", "A shell's centre is the mean energy of the middle 80% of its filled states, over all its element's atoms, and its marks are the means around their 10% and 90% points. Its count includes its share of the bonds, so a formally empty shell has one too.", "What a shell has below the lowest energy that is counted, as in the 2s bands of N, O and F, is left out, so its count can be short.", "Energies are from the valence-band top, and states are counted down to −12 eV. A shell may have gaps between its marks, so its centre is a mean and needn't be a level. Weight in a distant band can pull a mark far out, and the centre too.", "The shares of the highest filled and the lowest empty state are means over any states that are degenerate with them. Those within 0.3 eV can differ, since a flatter band nearby can outweigh that state.", "The rest of the states lies in shells that aren't named, such as most elements' outer s, or in no orbital, as between the atoms. Most metals' empty p shells aren't projected on, so their neighbours' counts and shares take in part of that weight.", "The empty d shell of Sr is projected on for the shares, and not for the counts.", "The d shell of Sr is wide enough to take in part of the neighbours' states, so its weight in the filled states can be too high.", "These states are calculated without spin–orbit coupling, which would split Xe 5p.", "The remaining notes are on the crystal's structure and ground state.", "The gap of a halide in r²SCAN+rVV10 is typically 25 to 35% too narrow, by our tests.", "With spin–orbit coupling a gap in r²SCAN+rVV10 is usually too narrow, so it needn't be nearer the real one than the gap without."], "caution": "The crystal's structure or ground state is in some doubt; see the notes after the results.", "values": {"filled_shells": {"P 3p": {"electrons_per_atom": 0.8, "centre_eV": -5.61, "lower_mark_eV": -6.1, "upper_mark_eV": -5.0}, "Xe 5p": {"electrons_per_atom": 4.6, "centre_eV": -1.87, "lower_mark_eV": -5.3, "upper_mark_eV": -0.1}, "F 2p": {"electrons_per_atom": 5.5, "centre_eV": -2.51, "lower_mark_eV": -5.5, "upper_mark_eV": -0.5}}, "shares_within_0.3_eV_of_the_valence_band_top_percent": {"F 2p": 51, "Xe 5p": 48, "the rest": 1}, "shares_within_0.3_eV_of_the_conduction_band_bottom_percent": {"Xe 5p": 59, "F 2p": 31, "Sr 4d": 1, "the rest": 8}, "shares_of_the_highest_filled_state_percent": {"Xe 5p": 53, "F 2p": 46, "the rest": 1}, "shares_of_the_lowest_empty_state_percent": {"Xe 5p": 59, "F 2p": 29, "Sr 4d": 1, "the rest": 12}}, "structure": {"cell": {"a": 12.171, "b": 11.883, "c": 10.512, "beta": 99.41}, "sites": [["Sr", "4i", 0.2153, 0, 0.7217], ["P", "4e", 0.25, 0.25, 0], ["P", "4i", 0.2958, 0, 0.4048], ["Xe", "2a", 0, 0, 0], ["Xe", "2b", 0, 0.5, 0], ["Xe", "8j", 0.0551, 0.2381, 0.3324], ["F", "4i", 0.0357, 0, 0.8192], ["F", "4i", 0.1826, 0, 0.4769], ["F", "4i", 0.2147, 0, 0.2686], ["F", "4i", 0.3694, 0, 0.55], ["F", "4i", 0.4047, 0, 0.3396], ["F", "4i", 0.4183, 0, 0.8182], ["F", "8j", 0.08, 0.1508, 0.6335], ["F", "8j", 0.132, 0.2389, 0.0496], ["F", "8j", 0.1888, 0.3088, 0.8713], ["F", "8j", 0.1917, 0.32, 0.304], ["F", "8j", 0.2049, 0.3648, 0.5908], ["F", "8j", 0.2304, 0.1252, 0.9301]], "relaxed_in": "r²SCAN+rVV10", "starting_structure": "a measured one from the Crystallography Open Database"}, "ground_state": {"method": "r²SCAN+rVV10", "program": "our DFT code", "energy_above_hull_meV_per_atom": 0, "magnetic_order": "none"}, "notes_on_the_results": {"notes": ["The remaining notes are on the crystal's structure and ground state.", "The ground state's band edges weren't searched for again with spin–orbit coupling, so its gap with that may be too wide."]}, "run_times": {"this_property": ["Our DFT code, r²SCAN+rVV10 single point with density of states, 2 runs (48 atoms, 3×3×3 k-mesh, 294-point k-mesh for the density of states): 2.2 to 2.5 min each on 16 vCPUs.", "Of these, the runs added for the analysis of the shells (methods run: r²SCAN+rVV10) used 36 vCPU-minutes.", "Of these, the runs added for the analysis of the band edges (methods run: r²SCAN+rVV10) used 41 vCPU-minutes.", "A calculation may also rest on runs that weren't added for it."]}}